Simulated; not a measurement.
{"material": "RhPb on H-terminated diamond(110)", "family": "contacts to diamond", "design": {"semiconductor": "diamond", "face": "(110)", "contact": "RhPb", "termination": "H"}, "name": "RhPb on H-terminated diamond(110)", "semiconductor": "diamond", "semiconductor_face": "(110)", "contact": "RhPb", "contact_structure": "relaxed from COD 1537877", "contact_space_group": "P6/mmm", "spin": "none, so any magnetic order is left out", "terminating_element": "H", "segregated_element": null, "method": "Periodic cells of alternating semiconductor and contact, each with two interfaces and its own orientation of the contact, which takes the strain. The learned potential PET-MAD chose each cell's endings and arrangement. Our DFT code then relaxed all but the semiconductor's middle in r²SCAN (PAW, 480 eV). A barrier joins r²SCAN's Fermi level to the bulk's HSE06 band edges through the electrostatic potential in that middle, with spin–orbit coupling in the valence edge. It and the interface energy are means of the cell's two interfaces. The interface energy is against the bulk semiconductor and the strained contact, whose strain energy is the learned potential's, at the chemical potentials given, which are in the middle of any range that is left free, and against the pure element for any added atoms. That with no reservoir has each cell at the potentials that favour it least, of those that the two crystals allow. A relaxation has settled once its forces are under 0.12 eV/Å and the next step promises under 0.03 eV, or once they are under 0.35 eV/Å and two steps have gained under 0.03 eV.", "check_against_measurements": {"summary": "This method failed its comparison with measurements on such contacts. Against published hole barriers of 38 contacts on bare or terminated diamond, it was 0.62 eV off (root mean square), and 0.31 eV too high on average. The difference between two contacts or terminations was 0.66 eV off, which ties with the 0.67 eV of predicting none. Compounds and interface energies are unchecked. That comparison came before terminated faces were made to keep their order, and a rerun of most of those cases was no better. The calculated gap is 5.30 eV, against a measured 5.47 (as quoted by Baumann and Nemanich, Journal of Applied Physics 83, 2072, 1998). So these values are this method's, and aren't known to be a real contact's.", "properties": {}}, "notes": ["with one cell, the barrier is that of the arrangement found, and another search could give a different one", "the interface energy includes the added atoms' binding, against their own gas or crystal, so it can be negative", "every interface is clean and at 0 K; the search lets the outer 3 to 4 Å of each crystal mix, which for a reactive metal can take up most or all of the contact, as that may be only 11 Å thick", "the search is short and can miss the lowest arrangement, and the barriers have no image lowering or band bending", "the k-mesh is shifted to leave out the zone's centre, so states at a band's very edge aren't sampled; a negative barrier means that the Fermi level lies in the band, and its size is rough", "VASP supplied the band edges' small steps from the k-mesh to the true extrema, and the spin–orbit shift", "each face has one terminating atom for each of its outer atoms, and the search favoured arrangements that keep that layer on it under the contact"], "caution": "Some of these results are doubtful; see the notes after them.", "electron_barrier_eV": 4.87, "hole_barrier_eV": 0.42, "hse06_band_gap_eV": 5.3, "interface_energy_J_per_m2": -0.14, "interface_energy_with_no_reservoir_J_per_m2": -0.09, "values_are": "means over the cells", "cells_without_a_result": 0, "barrier_standard_error_eV": 0.14, "barrier_standard_error_is": "from the 0.14 eV by which such a contact's cells usually scatter", "chemical_potentials_against_the_elements_eV": {"C": 0.0, "Rh": -0.15, "Pb": -0.15}, "cells": [{"contact_face": "(11-21)", "contact_strains_percent": [6.1, -3.1], "area_angstrom2": 53.8, "formula": "C168H24Pb16Rh14", "electron_barrier_eV": 4.87, "hole_barrier_eV": 0.42, "interface_energy_J_per_m2": -0.14, "k_mesh": [4, 4, 1], "largest_force_eV_per_angstrom": 0.193, "relaxation_settled": true, "thickest_mixed_layer_angstrom": 0.0, "contact_atoms": 30, "contact_atoms_over_3.6_angstrom_from_the_semiconductors": 30, "structure_from_the_learned_potential": {"lattice_angstrom": [[0.0, 7.121, 0.0], [-7.553, 0.0, 0.0], [-3.823, -2.052, 34.981]], "species": ["Rh", "Pb", "Rh", "Rh", "Pb", "Pb", "Pb", "H", "H", "H", "H", "H", "H", "H", "H", "H", "H", "H", "H", "C", "C", "C", "C", "C", "C", "C", "C", "C", "C", "C", "C", "C", "C", "C", "C", "C", "C", "C", "C", "C", "C", "C", "C", "C", "C", "C", "C", "C", "C", "C", "C", "C", "C", "C", "C", "C", "C", "C", "C", "C", "C", "C", "C", "C", "C", "C", "C", "C", "C", "C", "C", "C", "C", "C", "C", "C", "C", "C", "C", "C", "C", "C", "C", "C", "C", "C", "C", "C", "C", "C", "C", "C", "C", "C", "C", "C", "C", "C", "C", "C", "C", "C", "C", "C", "C", "C", "C", "C", "C", "C", "C", "C", "C", "C", "C", "C", "C", "C", "C", "C", "C", "C", "C", "C", "C", "C", "C", "C", "C", "C", "C", "C", "C", "C", "C", "C", "C", "C", "C", "C", "C", "C", "C", "C", "C", "C", "C", "C", "C", "C", "C", "C", "C", "C", "C", "C", "C", "C", "C", "C", "C", "C", "C", "C", "C", "C", "C", "C", "C", "C", "C", "C", "C", "C", "C", "C", "C", "C", "C", "C", "C", "C", "C", "C", "C", "C", "C", "H", "H", "H", "H", "H", "H", "H", "H", "H", "H", "H", "H", "Pb", "Pb", "Pb", "Rh", "Rh", "Pb", "Rh", "Pb", "Rh", "Rh", "Pb", "Rh", "Pb", "Pb", "Rh", "Rh", "Pb", "Rh", "Pb", "Pb", "Rh", "Rh", "Pb"], "cartesian_positions_angstrom": [[-0.018, 0.165, -14.024], [-4.007, 3.917, -13.77], [-2.716, 6.281, -12.838], [-6.647, 2.6, -12.794], [-5.154, 0.32, -12.563], [-0.311, 4.964, -12.546], [-1.346, 1.342, -11.864], [-2.518, 6.543, -9.074], [-0.003, 6.538, -9.065], [-7.556, 2.987, -9.076], [-6.297, 1.467, -9.08], [-6.3, 5.026, -9.068], [-5.035, 6.543, -9.07], [-1.269, 5.027, -9.073], [-3.774, 1.466, -9.068], [-5.044, 2.981, -9.069], [-2.524, 2.98, -9.069], [-3.778, 5.032, -9.072], [-1.258, 1.472, -9.055], [-0.002, 0.016, -8.151], [-2.521, 0.014, -8.155], [-6.298, 0.872, -8.162], [-1.267, 4.43, -8.158], [-5.038, 0.017, -8.153], [-6.3, 4.43, -8.153], [-0.007, 3.578, -8.157], [-5.041, 3.577, -8.153], [-2.526, 3.577, -8.154], [-3.784, 4.434, -8.157], [-1.261, 0.868, -8.143], [-3.778, 0.87, -8.152], [-0.004, 6.224, -6.923], [-1.26, 1.787, -6.923], [-6.296, 1.78, -6.93], [-6.298, 5.341, -6.923], [-1.264, 5.341, -6.928], [-2.522, 6.226, -6.925], [-2.52, 2.671, -6.921], [-5.038, 2.665, -6.923], [-3.777, 1.784, -6.924], [-3.781, 5.341, -6.924], [-5.039, 6.227, -6.923], [0.001, 2.669, -6.924], [-6.294, 4.449, -5.663], [-1.26, 4.456, -5.662], [0.002, 7.121, -5.666], [-1.256, 0.892, -5.666], [-0.003, 3.561, -5.664], [-5.033, 3.56, -5.665], [-6.295, 0.894, -5.664], [-2.518, 3.562, -5.663], [-2.518, 0.003, -5.669], [-3.776, 4.456, -5.66], [-3.78, 0.891, -5.664], [-5.038, 7.121, -5.663], [-1.26, 5.344, -4.402], [-0.002, 2.671, -4.406], [-6.296, 5.339, -4.405], [-6.295, 1.781, -4.404], [-3.776, 1.78, -4.405], [-5.035, 2.671, -4.405], [-2.518, 2.672, -4.405], [0.0, 6.233, -4.407], [-2.518, 6.237, -4.409], [-1.26, 1.778, -4.406], [-3.776, 5.345, -4.401], [-5.038, 6.231, -4.405], [0.0, 0.0, -3.147], [-1.259, 4.451, -3.147], [0.0, 3.561, -3.147], [-1.259, 0.89, -3.147], [-5.036, 0.0, -3.147], [-6.294, 4.451, -3.147], [-5.036, 3.561, -3.147], [-6.294, 0.89, -3.147], [-2.518, 0.0, -3.147], [-3.777, 4.451, -3.147], [-2.518, 3.561, -3.147], [-3.777, 0.89, -3.147], [-6.294, 1.78, -1.888], [0.0, 6.231, -1.888], [-6.294, 5.341, -1.888], [0.0, 2.67, -1.888], [-3.777, 1.78, -1.888], [-5.036, 6.231, -1.888], [-3.777, 5.341, -1.888], [-5.036, 2.67, -1.888], [-1.259, 1.78, -1.888], [-2.518, 6.231, -1.888], [-1.259, 5.341, -1.888], [-2.518, 2.67, -1.888], [-5.036, 3.561, -0.629], [-6.294, 0.89, -0.629], [-5.036, 0.0, -0.629], [-6.294, 4.451, -0.629], [-2.518, 3.561, -0.629], [-3.777, 0.89, -0.629], [-2.518, 0.0, -0.629], [-3.777, 4.451, -0.629], [0.0, 3.561, -0.629], [-1.259, 0.89, -0.629], [0.0, 0.0, -0.629], [-1.259, 4.451, -0.629], [-3.777, 5.341, 0.629], [-5.036, 2.67, 0.629], [-3.777, 1.78, 0.629], [-5.036, 6.231, 0.629], [-1.259, 5.341, 0.629], [-2.518, 2.67, 0.629], [-1.259, 1.78, 0.629], [-2.518, 6.231, 0.629], [-6.294, 5.341, 0.629], [-7.553, 2.67, 0.629], [-6.294, 1.78, 0.629], [-7.553, 6.231, 0.629], [-2.518, 0.0, 1.888], [-3.777, 4.451, 1.888], [-2.518, 3.561, 1.888], [-3.777, 0.89, 1.888], [0.0, 0.0, 1.888], [-1.259, 4.451, 1.888], [0.0, 3.561, 1.888], [-1.259, 0.89, 1.888], [-5.036, 0.0, 1.888], [-6.294, 4.451, 1.888], [-5.036, 3.561, 1.888], [-6.294, 0.89, 1.888], [-1.259, 1.78, 3.147], [-2.518, 6.231, 3.147], [-1.259, 5.341, 3.147], [-2.518, 2.67, 3.147], [-6.294, 1.78, 3.147], [-7.553, 6.231, 3.147], [-6.294, 5.341, 3.147], [-7.553, 2.67, 3.147], [-3.777, 1.78, 3.147], [-5.036, 6.231, 3.147], [-3.777, 5.341, 3.147], [-5.036, 2.67, 3.147], [-5.032, -0.004, 4.407], [-7.55, 3.563, 4.402], [-2.511, -0.003, 4.406], [-6.289, 4.448, 4.403], [-5.027, 3.563, 4.403], [-3.772, 0.886, 4.402], [-7.549, 0.0, 4.406], [-2.51, 3.559, 4.406], [-1.255, 0.891, 4.404], [-6.289, 0.89, 4.405], [-1.254, 4.453, 4.405], [-3.766, 4.452, 4.407], [-3.766, 1.78, 5.657], [-6.289, 5.34, 5.66], [-5.03, 6.232, 5.669], [-7.542, 2.676, 5.661], [-7.546, 6.235, 5.666], [-5.023, 2.672, 5.662], [-2.511, 6.23, 5.664], [-1.25, 5.342, 5.662], [-1.246, 1.783, 5.66], [-6.284, 1.783, 5.661], [-3.771, 5.34, 5.666], [-2.507, 2.671, 5.665], [-5.025, 0.013, 6.923], [-3.767, 4.446, 6.925], [-7.54, 3.568, 6.92], [-3.763, 0.892, 6.918], [-6.281, 4.453, 6.923], [-1.246, 4.452, 6.923], [-5.027, 3.564, 6.922], [-2.508, 0.002, 6.923], [-7.546, 0.01, 6.924], [-2.504, 3.566, 6.922], [-6.286, 0.894, 6.922], [-1.253, 0.891, 6.918], [-3.766, 5.361, 8.149], [-5.024, 6.216, 8.147], [-3.768, 1.8, 8.149], [-1.249, 5.359, 8.155], [-6.284, 5.364, 8.153], [-2.508, 6.213, 8.153], [-7.543, 2.655, 8.148], [-6.288, 1.795, 8.158], [-7.544, 6.215, 8.15], [-2.51, 2.656, 8.152], [-5.03, 2.649, 8.149], [-1.25, 1.804, 8.146], [-3.769, 4.754, 9.06], [-3.765, 1.206, 9.066], [-1.248, 4.762, 9.071], [-6.287, 1.196, 9.072], [-5.021, 6.816, 9.062], [-7.537, 3.25, 9.064], [0.006, 6.812, 9.066], [-2.508, 6.806, 9.071], [-6.285, 4.768, 9.071], [-1.257, 1.207, 9.061], [-2.507, 3.256, 9.066], [-5.035, 3.241, 9.068], [-3.385, 4.859, 11.853], [-4.434, 1.258, 12.532], [-7.134, 5.909, 12.546], [-5.655, 3.626, 12.781], [-2.026, -0.075, 12.813], [-0.738, 2.306, 13.75], [-4.71, 6.058, 14.006], [-1.971, 5.787, 15.124], [-3.136, 1.126, 15.058], [-7.042, 4.546, 15.028], [-4.435, 3.512, 15.146], [-1.851, 3.356, 16.298], [-5.736, 6.987, 16.272], [-6.818, 3.235, 17.457], [-0.512, 5.642, 17.49], [-4.282, 2.079, 17.474], [-1.743, 0.933, 17.504], [-6.706, 0.812, 18.665], [-2.829, 4.275, 18.699], [-4.126, 0.652, 19.811], [-5.405, 3.051, 19.888], [-1.507, 6.771, 19.947], [-6.59, 5.502, 19.84]]}, "structure_relaxed_in_r2scan": {"lattice_angstrom": [[0.0, 7.121, 0.0], [-7.553, 0.0, 0.0], [-3.823, -2.034, 34.789]], "species": ["Rh", "Pb", "Rh", "Rh", "Pb", "Pb", "Pb", "H", "H", "H", "H", "H", "H", "H", "H", "H", "H", "H", "H", "C", "C", "C", "C", "C", "C", "C", "C", "C", "C", "C", "C", "C", "C", "C", "C", "C", "C", "C", "C", "C", "C", "C", "C", "C", "C", "C", "C", "C", "C", "C", "C", "C", "C", "C", "C", "C", "C", "C", "C", "C", "C", "C", "C", "C", "C", "C", "C", "C", "C", "C", "C", "C", "C", "C", "C", "C", "C", "C", "C", "C", "C", "C", "C", "C", "C", "C", "C", "C", "C", "C", "C", "C", "C", "C", "C", "C", "C", "C", "C", "C", "C", "C", "C", "C", "C", "C", "C", "C", "C", "C", "C", "C", "C", "C", "C", "C", "C", "C", "C", "C", "C", "C", "C", "C", "C", "C", "C", "C", "C", "C", "C", "C", "C", "C", "C", "C", "C", "C", "C", "C", "C", "C", "C", "C", "C", "C", "C", "C", "C", "C", "C", "C", "C", "C", "C", "C", "C", "C", "C", "C", "C", "C", "C", "C", "C", "C", "C", "C", "C", "C", "C", "C", "C", "C", "C", "C", "C", "C", "C", "C", "C", "C", "C", "C", "C", "C", "C", "H", "H", "H", "H", "H", "H", "H", "H", "H", "H", "H", "H", "Pb", "Pb", "Pb", "Rh", "Rh", "Pb", "Rh", "Pb", "Rh", "Rh", "Pb", "Rh", "Pb", "Pb", "Rh", "Rh", "Pb", "Rh", "Pb", "Pb", "Rh", "Rh", "Pb"], "cartesian_positions_angstrom": [[-0.096, 0.165, -13.955], [-3.919, 3.9, -13.669], [-2.693, 6.307, -12.711], [-6.741, 2.514, -12.646], [-5.217, 0.205, -12.482], [-0.269, 4.96, -12.429], [-1.423, 1.356, -11.761], [-2.514, 6.553, -9.078], [0.006, 6.551, -9.079], [-7.555, 2.981, -9.075], [-6.286, 1.469, -9.076], [-6.3, 5.026, -9.079], [-5.036, 6.544, -9.077], [-1.261, 5.024, -9.078], [-3.779, 1.46, -9.081], [-5.031, 2.991, -9.083], [-2.517, 2.988, -9.078], [-3.77, 5.022, -9.08], [-1.26, 1.477, -9.056], [0.004, 0.02, -8.158], [-2.514, 0.021, -8.157], [-6.29, 0.873, -8.159], [-1.257, 4.429, -8.161], [-5.034, 0.017, -8.161], [-6.294, 4.432, -8.162], [0.002, 3.577, -8.16], [-5.034, 3.578, -8.163], [-2.518, 3.58, -8.16], [-3.776, 4.432, -8.162], [-1.257, 0.87, -8.145], [-3.775, 0.872, -8.16], [0.004, 6.228, -6.928], [-1.257, 1.785, -6.921], [-6.295, 1.786, -6.928], [-6.29, 5.342, -6.93], [-1.257, 5.343, -6.93], [-2.515, 6.23, -6.925], [-2.517, 2.668, -6.928], [-5.036, 2.67, -6.93], [-3.777, 1.783, -6.928], [-3.773, 5.344, -6.929], [-5.032, 6.228, -6.927], [-0.0, 2.669, -6.927], [-6.295, 4.452, -5.666], [-1.258, 4.453, -5.665], [0.002, 7.122, -5.665], [-1.258, 0.891, -5.661], [-0.001, 3.56, -5.664], [-5.034, 3.562, -5.667], [-6.292, 0.893, -5.666], [-2.517, 3.561, -5.665], [-2.518, 0.002, -5.663], [-3.776, 4.453, -5.666], [-3.777, 0.892, -5.664], [-5.035, 7.12, -5.665], [-1.258, 5.342, -4.406], [0.003, 2.67, -4.406], [-6.294, 5.34, -4.406], [-6.292, 1.779, -4.405], [-3.775, 1.78, -4.406], [-5.034, 2.672, -4.408], [-2.516, 2.671, -4.406], [0.001, 6.231, -4.407], [-2.517, 6.23, -4.406], [-1.257, 1.781, -4.405], [-3.776, 5.342, -4.407], [-5.036, 6.23, -4.406], [0.0, 0.0, -3.147], [-1.259, 4.451, -3.147], [0.0, 3.561, -3.147], [-1.259, 0.89, -3.147], [-5.036, 0.0, -3.147], [-6.294, 4.451, -3.147], [-5.036, 3.561, -3.147], [-6.294, 0.89, -3.147], [-2.518, 0.0, -3.147], [-3.777, 4.451, -3.147], [-2.518, 3.561, -3.147], [-3.777, 0.89, -3.147], [-6.294, 1.78, -1.888], [0.0, 6.231, -1.888], [-6.294, 5.341, -1.888], [0.0, 2.67, -1.888], [-3.777, 1.78, -1.888], [-5.036, 6.231, -1.888], [-3.777, 5.341, -1.888], [-5.036, 2.67, -1.888], [-1.259, 1.78, -1.888], [-2.518, 6.231, -1.888], [-1.259, 5.341, -1.888], [-2.518, 2.67, -1.888], [-5.036, 3.561, -0.629], [-6.294, 0.89, -0.629], [-5.036, 0.0, -0.629], [-6.294, 4.451, -0.629], [-2.518, 3.561, -0.629], [-3.777, 0.89, -0.629], [-2.518, 0.0, -0.629], [-3.777, 4.451, -0.629], [0.0, 3.561, -0.629], [-1.259, 0.89, -0.629], [0.0, 0.0, -0.629], [-1.259, 4.451, -0.629], [-3.777, 5.341, 0.629], [-5.036, 2.67, 0.629], [-3.777, 1.78, 0.629], [-5.036, 6.231, 0.629], [-1.259, 5.341, 0.629], [-2.518, 2.67, 0.629], [-1.259, 1.78, 0.629], [-2.518, 6.231, 0.629], [-6.294, 5.341, 0.629], [-7.553, 2.67, 0.629], [-6.294, 1.78, 0.629], [-7.553, 6.231, 0.629], [-2.518, 0.0, 1.888], [-3.777, 4.451, 1.888], [-2.518, 3.561, 1.888], [-3.777, 0.89, 1.888], [0.0, 0.0, 1.888], [-1.259, 4.451, 1.888], [0.0, 3.561, 1.888], [-1.259, 0.89, 1.888], [-5.036, 0.0, 1.888], [-6.294, 4.451, 1.888], [-5.036, 3.561, 1.888], [-6.294, 0.89, 1.888], [-1.259, 1.78, 3.147], [-2.518, 6.231, 3.147], [-1.259, 5.341, 3.147], [-2.518, 2.67, 3.147], [-6.294, 1.78, 3.147], [-7.553, 6.231, 3.147], [-6.294, 5.341, 3.147], [-7.553, 2.67, 3.147], [-3.777, 1.78, 3.147], [-5.036, 6.231, 3.147], [-3.777, 5.341, 3.147], [-5.036, 2.67, 3.147], [-5.038, 0.003, 4.408], [-7.552, 3.561, 4.407], [-2.521, 0.002, 4.406], [-6.296, 4.454, 4.406], [-5.037, 3.562, 4.407], [-3.778, 0.891, 4.407], [-7.555, 0.002, 4.407], [-2.518, 3.56, 4.404], [-1.262, 0.89, 4.408], [-6.297, 0.892, 4.407], [-1.259, 4.451, 4.406], [-3.776, 4.451, 4.404], [-3.778, 1.78, 5.666], [-6.293, 5.339, 5.665], [-5.035, 6.232, 5.666], [-7.556, 2.67, 5.666], [-7.552, 6.232, 5.666], [-5.037, 2.672, 5.666], [-2.516, 6.231, 5.665], [-1.257, 5.338, 5.666], [-1.262, 1.779, 5.667], [-6.296, 1.78, 5.667], [-3.776, 5.339, 5.662], [-2.519, 2.674, 5.665], [-5.034, 0.003, 6.929], [-3.779, 4.446, 6.925], [-7.555, 3.563, 6.929], [-3.777, 0.889, 6.93], [-6.298, 4.449, 6.93], [-1.262, 4.446, 6.928], [-5.04, 3.564, 6.929], [-2.517, 0.006, 6.927], [-7.552, 0.003, 6.93], [-2.521, 3.561, 6.932], [-6.292, 0.889, 6.93], [-1.258, 0.89, 6.931], [-3.777, 5.361, 8.15], [-5.037, 6.211, 8.158], [-3.775, 1.802, 8.16], [-1.26, 5.357, 8.161], [-6.295, 5.358, 8.161], [-2.519, 6.212, 8.159], [-7.552, 2.655, 8.163], [-6.293, 1.802, 8.16], [-7.554, 6.212, 8.162], [-2.517, 2.654, 8.164], [-5.034, 2.655, 8.163], [-1.257, 1.8, 8.164], [-3.774, 4.753, 9.061], [-3.776, 1.204, 9.074], [-1.258, 4.766, 9.08], [-6.291, 1.212, 9.079], [-5.034, 6.804, 9.076], [-7.558, 3.25, 9.078], [-0.008, 6.805, 9.079], [-2.518, 6.803, 9.078], [-6.292, 4.764, 9.079], [-1.254, 1.209, 9.083], [-2.523, 3.251, 9.08], [-5.035, 3.247, 9.081], [-3.383, 4.791, 11.807], [-4.492, 1.272, 12.487], [-7.127, 6.003, 12.527], [-5.757, 3.632, 12.814], [-2.086, -0.056, 12.778], [-0.684, 2.322, 13.565], [-4.621, 5.992, 13.883], [-1.92, 5.771, 15.056], [-3.3, 1.006, 15.082], [-6.879, 4.806, 15.111], [-4.362, 3.507, 15.088], [-1.696, 3.237, 15.974], [-5.64, 7.022, 16.208], [-6.8, 3.239, 17.371], [-0.673, 5.551, 17.513], [-4.201, 2.194, 17.47], [-1.725, 0.934, 17.43], [-6.717, 0.797, 18.527], [-2.844, 4.298, 18.586], [-4.153, 0.66, 19.733], [-5.429, 3.051, 19.831], [-1.505, 6.829, 19.929], [-6.615, 5.512, 19.76]]}}], "notes_on_the_results": {"notes": ["at hole barriers under 0.59 eV the Fermi level is inside r²SCAN's own valence band, whose holes may hold the barrier up"]}, "run_times": ["structure search with the learned potential PET-MAD (222 atoms): 1,261 s on 16 vCPUs (Intel Xeon).", "r²SCAN relaxation in our DFT code (222 atoms): 1,245 s on 16 vCPUs (Intel Xeon).", "r²SCAN single point in our DFT code (222 atoms): 732 s on 16 vCPUs (Intel Xeon)."]}